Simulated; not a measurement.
{"material": "amorphous SiO₂/largely crystalline HfO₂ with an oxide layer of 75% Ba and 25% Cs", "family": "dipole layers between amorphous silica and largely crystalline hafnia", "design": {"dopant": "Ba", "codopant": "Cs", "share": 25}, "added_cations_1e14_per_cm2": {"Ba": 5.44, "Cs": 1.81}, "method": "Learned potentials made this structure. NEP89 quenched the two films, and PET-MAD relaxed them, and then, with every mass set to 25 u, melted the middle of the stack at 5000 K, held it at 3200 K for 4.5 ps, cooled it to 1400 K in 9 ps and then to 100 K, and relaxed it. r²SCAN at 500 eV (PAW, Γ point, dipole correction) then relaxed it for up to 12 steps, towards 0.12 eV/Å. Atoms tagged 0 stayed where the potentials put them, and those tagged 2 moved as one body. The undoped stacks' and crystalline oxides' values were calculated beforehand in the DFT code, with the same PAW files. A threshold shift is the vacuum step of a blank, which is the same stack with a layer of HfO₂, less this stack's.", "check_against_measurements": "This method missed its check: for six elements, differences between mean shifts were 0.32 V off, where 0.25 was allowed and predicting no change gives 0.44. That supports a large change's direction, and not its size. The other quantities are unchecked. No measured shift was compared for Ba. No measured shift was compared for Cs.", "limits": "There is no silicon channel, gate metal or fixed charge, and the layer was put at the interface by hand. The potentials have no explicit long-range electrostatics. PET-MAD's energies favour large dipoles more than r²SCAN's do, so it probably exaggerates differences between layers. The slab's free faces can set its gap. The melt's height is fixed by an assumed volume for each oxide, which the added thickness mostly repeats.", "note": "This is one small glass. Its step scatters from glass to glass by 0.6 to 1.2 V, depending on the layer, so only the mean of many is a prediction. A state's shares are as the DFT code divides it among the atoms, and another division would give other shares.", "zero_of_the_shifts": "The blank only adds HfO₂ to HfO₂, which should shift nothing, yet its vacuum step lies 0.26 ± 0.05 V from that of the stack with no layer, for an unknown cause. So the zero of these shifts is unsure by about that much, and those from the blank were mostly more negative than the measured ones.", "threshold_shift_of_all_cells_V": {"mean": -1.542, "standard_error": 0.089, "cells": 127, "mean_from_the_stack_with_no_layer": -1.273}, "r2SCAN": {"vacuum_step_hafnia_less_silica_eV": 1.735, "slab_gap_eV": 2.143, "highest_filled_state_shares": {"Si": 0.0, "O": 0.95, "Hf": 0.05, "Cs": 0.0, "Ba": 0.0}, "lowest_empty_state_shares": {"Si": 0.3, "O": 0.67, "Hf": 0.0, "Cs": 0.0, "Ba": 0.02}, "threshold_shift_V": -3.71, "largest_force_left_eV_per_angstrom": 0.308, "dopants": {"Ba": {"effective_coordination_number": 5.26, "oxygen_bond_angstrom": 2.632, "share_of_its_oxygens_on_Si": 0.3, "share_of_its_oxygens_on_Hf": 0.73}, "Cs": {"effective_coordination_number": 5.99, "oxygen_bond_angstrom": 3.159, "share_of_its_oxygens_on_Si": 0.54, "share_of_its_oxygens_on_Hf": 0.54}}, "Si_O_Si_bridges": 45, "oxygens_on_one_Si": 6, "O_O_bonds": 0}, "structure_from_the_learned_potentials": {"cell_angstrom": [10.5, 10.5, 30.0], "elements": "Si Si O O O Si O Si Si O O Si O O Si O O O O O O Si O O Si Si Si Si O O O Si O O O O Si O Si O O O O O Si O O O Si O O Si O Si O O Si O O O Si O Si O O O O O Si O Si O O O O Hf O Hf O Hf O O Hf O Hf Hf O O Hf O O O Hf O Hf O Hf O O O Hf O Hf O Hf Hf O Hf O O O O O O O O O O O O Hf O O O O Hf Hf O O Hf O O O Hf Hf Hf O Hf O O Hf O O O O Cs O Cs O Ba O Ba O O Ba O Ba Ba Ba", "tags": "011011000100011110110110101111011001110111111100100100111010000011000100212111112222122221121212211111221112212111212121221212121222212221112211111111111111111", "positions_angstrom": [[5.265, 9.789, 6.285], [7.61, 5.742, 9.314], [1.378, 6.167, 13.666], [4.364, 3.748, 6.69], [8.624, 5.194, 10.427], [1.084, 4.861, 12.798], [2.082, 4.79, 7.341], [4.171, 7.804, 8.299], [0.012, 1.104, 7.012], [3.978, 9.766, 11.864], [4.382, 6.175, 8.018], [0.307, 8.926, 6.021], [2.952, 1.602, 7.495], [9.441, 2.697, 15.64], [8.986, 8.802, 11.382], [7.846, 3.222, 13.416], [6.752, 5.455, 12.444], [5.263, 8.869, 7.663], [9.76, 2.8, 10.807], [10.375, 9.038, 12.173], [6.665, 4.502, 8.811], [4.186, 8.198, 11.481], [1.816, 2.926, 9.223], [0.81, 10.486, 6.124], [0.725, 9.798, 13.337], [8.231, 9.89, 6.258], [2.583, 7.304, 13.774], [6.848, 6.902, 11.755], [2.51, 4.006, 12.659], [1.668, 0.413, 12.512], [0.596, 0.721, 8.51], [6.682, 3.855, 12.504], [10.46, 3.951, 13.566], [3.448, 6.298, 5.649], [4.139, 8.991, 5.359], [8.252, 7.563, 12.188], [2.966, 0.475, 11.569], [6.657, 3.089, 10.998], [2.056, 1.378, 8.828], [3.095, 7.282, 12.189], [8.031, 10.06, 11.376], [1.752, 8.707, 13.96], [6.667, 6.768, 10.139], [5.164, 3.572, 13.055], [9.992, 4.296, 10.407], [3.74, 1.836, 11.946], [1.498, 8.148, 5.23], [10.365, 4.466, 8.817], [9.057, 3.749, 14.465], [6.758, 9.815, 5.599], [2.825, 8.132, 7.44], [5.689, 3.557, 9.733], [8.307, 6.558, 8.11], [2.994, 7.885, 5.833], [4.078, 8.041, 9.875], [2.702, 0.48, 9.972], [3.89, 3.446, 12.037], [8.932, 0.849, 6.649], [9.329, 8.316, 9.835], [9.318, 9.075, 5.331], [3.603, 5.219, 6.91], [0.397, 2.699, 6.902], [4.455, 2.186, 7.297], [5.073, 0.924, 6.46], [4.351, 4.049, 10.554], [0.572, 5.135, 11.299], [5.297, 2.321, 8.696], [10.45, 8.149, 7.439], [1.056, 3.74, 8.01], [5.632, 7.882, 12.145], [9.045, 8.014, 8.269], [8.076, 9.159, 7.691], [2.063, 5.656, 24.711], [2.936, 7.264, 20.653], [9.059, 5.656, 24.707], [5.558, 10.439, 18.139], [3.579, 3.068, 18.92], [3.753, 9.035, 20.401], [6.851, 8.776, 18.201], [7.361, 1.897, 20.769], [9.052, 2.846, 24.767], [2.058, 0.405, 24.717], [0.31, 1.697, 24.345], [0.314, 0.444, 22.761], [9.622, 4.265, 17.27], [9.066, 9.534, 23.247], [9.064, 0.407, 24.718], [0.309, 3.17, 22.958], [3.811, 6.945, 24.343], [6.627, 0.82, 16.738], [9.183, 9.461, 20.968], [5.561, 8.095, 24.77], [7.378, 8.748, 20.134], [5.556, 0.405, 24.703], [0.3, 0.226, 20.597], [7.319, 0.438, 22.76], [2.062, 4.283, 23.239], [9.058, 4.374, 21.073], [2.216, 4.272, 21.091], [4.025, 0.598, 19.743], [3.841, 5.568, 20.316], [5.629, 9.057, 21.115], [9.056, 4.281, 23.241], [7.297, 5.692, 22.761], [0.124, 3.357, 20.213], [3.866, 2.446, 20.86], [0.735, 4.996, 16.337], [5.554, 4.285, 23.243], [2.063, 2.847, 24.767], [7.088, 0.365, 19.548], [2.061, 8.098, 24.769], [3.288, 5.774, 18.4], [1.916, 9.604, 21.149], [0.467, 4.822, 18.877], [7.316, 8.416, 22.958], [5.561, 1.742, 21.474], [5.556, 5.653, 24.721], [9.444, 1.713, 20.889], [3.799, 0.436, 22.756], [8.298, 7.022, 20.199], [5.562, 9.527, 23.24], [5.554, 2.846, 24.767], [8.519, 4.975, 15.324], [3.812, 8.412, 22.95], [5.666, 6.287, 19.657], [3.806, 1.696, 24.337], [2.294, 4.36, 17.432], [3.808, 3.16, 22.942], [5.136, 4.205, 21.137], [7.31, 6.945, 24.345], [0.314, 8.416, 22.948], [0.316, 5.693, 22.756], [7.304, 3.166, 22.948], [7.351, 5.24, 19.924], [0.314, 6.949, 24.339], [2.063, 9.533, 23.241], [3.815, 5.689, 22.759], [2.498, 1.164, 18.374], [0.848, 10.409, 18.671], [9.597, 2.716, 18.543], [7.307, 1.699, 24.339], [9.066, 8.095, 24.77], [8.056, 5.262, 18.051], [6.924, 3.262, 19.455], [10.459, 0.032, 14.505], [9.691, 7.477, 15.401], [3.549, 3.924, 16.033], [6.329, 0.151, 13.799], [4.183, 8.873, 18.492], [5.738, 3.206, 17.022], [3.693, 7.146, 14.856], [8.319, 1.242, 9.714], [1.639, 1.835, 20.378], [3.904, 0.747, 17.055], [0.337, 6.976, 20.493], [1.46, 2.446, 17.305], [9.19, 0.608, 17.095], [5.063, 6.982, 17.031], [1.822, 2.164, 14.866]]}, "structure_after_r2SCAN": {"cell_angstrom": [10.5, 10.5, 30.0], "elements": "Si Si O O O Si O Si Si O O Si O O Si O O O O O O Si O O Si Si Si Si O O O Si O O O O Si O Si O O O O O Si O O O Si O O Si O Si O O Si O O O Si O Si O O O O O Si O Si O O O O Hf O Hf O Hf O O Hf O Hf Hf O O Hf O O O Hf O Hf O Hf O O O Hf O Hf O Hf Hf O Hf O O O O O O O O O O O O Hf O O O O Hf Hf O O Hf O O O Hf Hf Hf O Hf O O Hf O O O O Cs O Cs O Ba O Ba O O Ba O Ba Ba Ba", "tags": "011011000100011110110110101111011001110111111100100100111010000011000100212111112222122221121212211111221112212111212121221212121222212221112211111111111111111", "positions_angstrom": [[5.265, 9.789, 6.285], [7.604, 5.738, 9.307], [1.407, 6.102, 13.642], [4.364, 3.748, 6.69], [8.6, 5.168, 10.418], [1.041, 4.814, 12.78], [2.082, 4.79, 7.341], [4.171, 7.804, 8.299], [0.012, 1.104, 7.012], [3.948, 9.718, 11.844], [4.382, 6.175, 8.018], [0.307, 8.926, 6.021], [2.952, 1.602, 7.495], [9.22, 2.449, 15.467], [9.143, 8.673, 11.436], [7.797, 3.381, 13.425], [6.582, 5.482, 12.361], [5.263, 8.869, 7.663], [9.776, 2.775, 10.761], [10.601, 8.654, 12.111], [6.665, 4.502, 8.811], [4.226, 8.17, 11.471], [1.824, 2.926, 9.214], [0.81, 10.486, 6.124], [0.831, 9.501, 13.301], [8.231, 9.89, 6.258], [2.72, 7.11, 13.733], [6.855, 6.915, 11.709], [2.451, 3.954, 12.585], [1.599, 0.236, 12.425], [0.596, 0.721, 8.51], [6.612, 3.886, 12.501], [10.408, 3.898, 13.499], [3.448, 6.298, 5.649], [4.139, 8.991, 5.359], [8.301, 7.45, 12.12], [2.922, 0.41, 11.548], [6.657, 3.086, 10.999], [2.056, 1.378, 8.828], [3.274, 7.1, 12.16], [8.34, 10.024, 11.58], [2.036, 8.592, 13.896], [6.664, 6.791, 10.089], [5.109, 3.533, 13.024], [9.977, 4.286, 10.402], [3.659, 1.786, 11.923], [1.498, 8.148, 5.23], [10.365, 4.466, 8.817], [9.058, 3.74, 14.495], [6.758, 9.815, 5.599], [2.825, 8.132, 7.44], [5.693, 3.55, 9.74], [8.307, 6.558, 8.11], [2.994, 7.885, 5.833], [4.078, 8.05, 9.861], [2.711, 0.449, 9.935], [3.839, 3.394, 12.016], [8.932, 0.849, 6.649], [9.334, 8.329, 9.815], [9.318, 9.075, 5.331], [3.603, 5.219, 6.91], [0.397, 2.699, 6.902], [4.455, 2.186, 7.297], [5.073, 0.924, 6.46], [4.33, 3.997, 10.531], [0.54, 5.14, 11.282], [5.297, 2.321, 8.696], [10.45, 8.149, 7.439], [1.056, 3.74, 8.01], [5.719, 7.993, 12.075], [9.045, 8.014, 8.269], [8.076, 9.159, 7.691], [1.952, 4.744, 24.588], [2.772, 6.404, 20.528], [8.948, 4.744, 24.584], [5.537, 9.477, 18.008], [3.519, 2.068, 18.774], [3.643, 8.161, 20.293], [6.743, 7.792, 18.088], [7.242, 0.845, 20.743], [8.941, 1.935, 24.644], [1.947, -0.506, 24.594], [0.199, 0.786, 24.222], [0.203, -0.468, 22.638], [9.51, 3.764, 17.274], [8.954, 8.623, 23.124], [8.953, -0.505, 24.595], [0.198, 2.258, 22.835], [3.7, 6.034, 24.22], [6.67, -0.071, 16.69], [9.039, 8.538, 20.838], [5.449, 7.184, 24.647], [7.204, 7.683, 20.033], [5.445, -0.506, 24.58], [0.175, -0.678, 20.45], [7.208, -0.473, 22.637], [1.951, 3.372, 23.116], [8.979, 3.494, 20.973], [2.172, 3.34, 20.942], [3.882, -0.322, 19.659], [3.802, 4.774, 20.333], [5.496, 8.21, 21.025], [8.945, 3.369, 23.118], [7.186, 4.78, 22.638], [0.022, 2.52, 20.068], [3.716, 1.513, 20.736], [0.861, 4.055, 16.29], [5.443, 3.374, 23.12], [1.952, 1.936, 24.644], [6.928, -0.626, 19.483], [1.95, 7.186, 24.646], [3.387, 4.82, 18.376], [1.788, 8.723, 21.022], [0.359, 4.148, 18.83], [7.204, 7.504, 22.835], [5.409, 0.884, 21.39], [5.445, 4.742, 24.598], [9.356, 0.844, 20.639], [3.688, -0.475, 22.632], [8.242, 6.029, 20.053], [5.451, 8.616, 23.117], [5.442, 1.934, 24.644], [8.814, 4.953, 15.483], [3.701, 7.501, 22.827], [5.63, 5.659, 19.836], [3.695, 0.785, 24.214], [2.368, 3.387, 17.453], [3.697, 2.248, 22.819], [5.152, 3.38, 20.994], [7.199, 6.034, 24.222], [0.203, 7.504, 22.825], [0.204, 4.782, 22.633], [7.192, 2.254, 22.825], [7.168, 4.289, 20.023], [0.203, 6.038, 24.216], [1.952, 8.622, 23.118], [3.704, 4.778, 22.636], [2.454, 0.188, 18.195], [0.732, 9.469, 18.501], [9.564, 2.066, 18.306], [7.195, 0.788, 24.216], [8.955, 7.184, 24.647], [7.673, 4.299, 18.024], [6.906, 2.283, 19.486], [10.489, -0.345, 14.452], [11.581, 6.992, 16.657], [3.605, 3.155, 16.009], [6.344, -0.059, 13.898], [4.053, 7.95, 18.379], [5.772, 2.298, 17.156], [3.736, 6.776, 14.868], [8.322, 1.129, 9.875], [1.497, 0.934, 20.176], [3.931, -0.185, 16.959], [0.208, 6.176, 20.497], [1.466, 1.483, 17.112], [9.269, 0.024, 16.85], [5.197, 6.014, 17.006], [1.516, 1.983, 14.697]]}, "run_times": ["melt and quench of 2 cells with the learned potential PET-MAD, 64 runs (159 atoms): 1,975 to 6,452 s each on 4 vCPUs (AMD EPYC, Intel Xeon).", "r²SCAN relaxation, 127 runs (159 atoms): 155 to 1,009 s each on 16 vCPUs (AMD EPYC, Intel Xeon).", "HSE06 single point, 4 runs (159 atoms): 439 to 896 s each on 16 vCPUs (AMD EPYC, Intel Xeon).", "r²SCAN relaxation (159 atoms): 468 s on 16 vCPUs (AMD EPYC)."]}